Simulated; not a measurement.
{"formula": "Li2CoAgH6", "space_group": "P-3m1", "property": "Bader charges", "method": {"name": "r²SCAN, with Bader's analysis of the density", "program": "our DFT code", "known_error": "In our tests on over 100 crystals, our DFT code's and VASP's mean charges of an element differed by 0.01 e in the median, and by about 0.3 e at most, in perchlorates, where our DFT code's match a calculation with all the electrons."}, "notes": ["A Bader charge is not an oxidation state: in a salt it's usually smaller, and in an alloy it also counts how the atoms share the space.", "Our own script averages the atoms' charges, and gives any maximum of the density on a bond between two like atoms of a non-metal or metalloid to those atoms.", "The remaining notes are on the crystal's structure and ground state.", "The gap in r²SCAN is typically 20 to 30% too narrow, by our tests.", "r²SCAN puts the magnetic metals Cr, Fe and Co too low in energy beside many of their compounds, so this crystal's energy above the hull may be too high."], "values": {"mean_charges_e": {"Li": 0.9, "Co": 0.25, "Ag": 0.28, "H": -0.39}, "mean_basin_volumes_Å3": {"Li": 3.8, "Co": 11.0, "Ag": 27.4, "H": 7.9}}, "structure": {"cell": {"a": 4.585, "c": 5.117}, "sites": [["Li", "2d", "1/3", "2/3", 0.1074], ["Co", "1a", 0, 0, 0], ["Ag", "1b", 0, 0, 0.5], ["H", "6i", 0.1585, 0.8415, 0.8301]], "relaxed_in": "r²SCAN", "starting_structure": "a calculated one from the Alexandria database"}, "ground_state": {"method": "r²SCAN", "program": "our DFT code", "energy_above_hull_meV_per_atom": 60, "magnetic_order": "none"}, "run_times": {"this_property": ["Our DFT code, r²SCAN single point with Bader charges (10 atoms, 486 k-points): 14 s on 4 vCPUs (Intel Xeon)."]}}